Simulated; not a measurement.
{"formula": "RuAsS", "space_group": "P2_1/c", "property": "large polarons", "method": {"name": "r²SCAN, by Fröhlich's model and Feynman's solution of it, from the band masses, the Born charges and the vibrations at Γ", "program": "dft", "known_error": "In our tests on six simple semiconductors and halides, the electrons' coupling lay within 20% of the value that follows from measurements in five (listed by Devreese, arXiv:cond-mat/0004497) and was half of it in CuCl (whose measured phonon we took from memory), and holes, edges of d or f bands and compounds of Pb, Bi or Po weren't tested."}, "notes": ["Spin–orbit coupling is left out. Where an edge is made of the levels of As, other than s levels, it can change that carrier's mass severalfold, and the other values change with the mass.", "Masses are in electron masses, at the polar phonons' energy from each band edge, and α is the Fröhlich coupling. The model leaves out short-range forces, which can trap a carrier whatever its α.", "Here k is in the reciprocal vectors of the cell that is given."], "caution": "Some of these results are doubtful; see the notes after them.", "values": {"electron_frohlich_coupling": 0.373, "electron_polaron_binding_meV": 15, "electron_polaron_mass_m_e": 1.4, "hole_frohlich_coupling": null, "hole_polaron_binding_meV": null, "hole_polaron_mass_m_e": null, "mean_longitudinal_polar_phonon_meV": 39}, "structure": {"cell": {"a": 5.924, "b": 5.91, "c": 5.97, "beta": 111.15}, "sites": [["Ru", "4e", 0.216, 0.0052, 0.2036], ["As", "4e", 0.35, 0.6259, 0.1283], ["S", "4e", 0.1573, 0.126, 0.815]], "relaxed_in": "r²SCAN", "starting_structure": "a calculated one from the Materials Project"}, "ground_state": {"method": "r²SCAN", "program": "dft", "energy_above_hull_meV_per_atom": 0, "magnetic_order": "none"}, "notes_on_the_results": {"notes": ["ε∞ is 17.82 and ε₀ is 24.8, and 1/ε∞ − 1/ε₀, as a mean over directions, is 0.0158. The longitudinal polar modes that screen most lie between 31 and 54 meV.", "Electrons, at Γ: the conductivity mass is 1.3, and α uses ⟨√m⟩² = 1.6. Summed over the polar modes, α is 0.37, and with a mean phonon of 39 meV the length √(ħ/2mω) is 7.8 Å. The polaron is bound by 14.6 meV, and its mass is 1.4. With the band's anisotropy, the coupling is taken to add to the polaron's mass as α = 0.47 would in a round band. By direction and band, the masses run from about 0.61 to 3.5 or more, so one mass stands for them only roughly.", "Holes, at a point near k = (0.48, 0, −0.21): the conductivity mass is 1.0, and α uses ⟨√m⟩² = 1.1. Summed over the polar modes, α is 0.31, and with a mean phonon of 39 meV the length √(ħ/2mω) is 9.4 Å. The polaron is bound by 12.2 meV, and its mass is 1.1. None of these numbers for the holes counts as a value, since in r²SCAN another valley at the zone-boundary point k = (0, 0.5, 0.5), or a flat stretch of the band, lies within 0.05 eV of their edge, and the model leaves that out.", "With so narrow a calculated gap, ε∞ and a light band's mass can be far off, and the polarons' values with them.", "The remaining notes are on the crystal's structure and ground state.", "At its size, the gap in r²SCAN is typically 20 to 40% too narrow, by our tests, and can be under half the real one."]}, "run_times": {"this_property": ["r²SCAN DFPT Γ-point phonons, permittivity and Born charges with their ground state (12 atoms, 128 k-points, further k-points of its own for the field's response): 67 s on 16 vCPUs (AMD EPYC).", "r²SCAN single point with band energies, 2 runs (12 atoms, 48 k-points): 10 s (bands at 105 k-points) and 14 s (bands at 197 k-points) on 16 vCPUs (AMD EPYC).", "r²SCAN single point with band energies, 4 runs (12 atoms, 48 k-points): from 7 s (bands at 1 k-point) to 15 s (bands at 35 k-points) on 4 vCPUs (AMD EPYC), summing to 48 s.", "Together these used 27 vCPU-minutes."]}}